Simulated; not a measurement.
{"formula": "SrYIrO6", "space_group": "P-31c", "property": "magnetic ordering temperature, exchange couplings and magnons", "method": {"name": "r²SCAN linear response, with a classical Monte Carlo", "program": "The DFT code and UppASD 6.0.2"}, "notes": ["These values belong to the calculated collinear order, which may well not be the real one, and another order would have others.", "The spins are turned slightly, with all the electrons free to relax, and the energy is mapped on E = −Σ J e·e over pairs of unit vectors, so a positive J favours parallel spins.", "The Curie–Weiss temperature is much rougher than an ordering temperature, and can have the wrong sign where couplings compete.", "A coupling's neighbours are the number of such pairs that an atom of its first site has, on average.", "The values leave out spin–orbit coupling.", "The remaining notes are on the crystal's structure and ground state.", "Without a U, r²SCAN can turn an insulating oxide or halide with moments into a metal.", "The magnetic orders were compared without spin–orbit coupling, which is strong on Ir, and can change which is lowest.", "r²SCAN can give a metal moments that are too large, or that the real one lacks, and can choose the wrong order."], "caution": "Some of these results are doubtful; see the notes after them.", "structure": {"cell": {"a": 5.551, "c": 10.167}, "sites": [["Sr", "2b", 0, 0, 0], ["Y", "2c", "1/3", "2/3", 0.25], ["Ir", "2d", "2/3", "1/3", 0.25], ["O", "12i", 0.0463, 0.3907, 0.644]], "relaxed_in": "r²SCAN", "starting_structure": "a calculated one from the Alexandria database"}, "values": {"curie_temperature_K": 125, "mean_field_temperature_K": 171, "curie_weiss_temperature_K": 171, "model_keeps_the_order": true, "magnon_bandwidth_meV": 61, "spin_wave_stiffness_meV_Å2": 159, "exchange_stiffness_pJ_per_m": 0.94, "mean_spins_with_what_they_induce_μB": {"Ir": 2.0}, "chief_couplings": [{"pair": "Ir–Ir", "distance_Å": 5.55, "neighbours": 6, "J_meV": 3.78}, {"pair": "Ir–Ir", "distance_Å": 6.01, "neighbours": 6, "J_meV": 4.52}, {"pair": "Ir–Ir", "distance_Å": 8.18, "neighbours": 6, "J_meV": 0.12}, {"pair": "Ir–Ir", "distance_Å": 9.61, "neighbours": 6, "J_meV": -0.18}, {"pair": "Ir–Ir", "distance_Å": 9.89, "neighbours": 6, "J_meV": -0.25}, {"pair": "Ir–Ir", "distance_Å": 9.89, "neighbours": 6, "J_meV": -0.1}, {"pair": "Ir–Ir", "distance_Å": 11.1, "neighbours": 6, "J_meV": -0.19}]}, "ground_state": {"method": "r²SCAN", "program": "dft", "energy_above_hull_meV_per_atom": 116, "magnetic_order": "ferromagnetic"}, "notes_on_the_results": {"notes": ["An oxide or a halide without a gap is often a false metal, whose couplings can be far from the real crystal's.", "In this calculation it is a metal. The moment on O (0.14 μB) counts as induced, and not as a spin. Induced moments are by Hirshfeld's partitioning.", "All of one atom's couplings add up to: Ir +44.3 meV. The model fades them out between 12 and 24 Å, and each sum is of the faded ones, though the chief couplings are given whole.", "In the model this order is stable against every small turn, so no spiral, canting or other order lies lower.", "The magnons are from linear spin-wave theory without anisotropy. Their stiffness is the geometric mean of three principal values that run from 130 to 250 meV Å². The higher magnons would be broadened by the electrons' spin flips.", "The response is on a k-mesh of 405 points, with a smearing of 0.1 eV.", "A metal's distant couplings converge slowly. In our test on 142 metals of up to 16 atoms, by the force theorem, a k-mesh 1.5 times as fine, with the couplings faded out by 36 Å, changed the mean-field temperature by a median 1%. It changed those stiffnesses and magnon speeds that we would give as values by a median 3%, and one in ten by over 14%, and it reversed the order's stability against small turns in 9 of the metals.", "The remaining notes are on the crystal's structure and ground state.", "The Ir ions lie on a symmetry axis and, by a rough count from the net moment, may have their d level partly filled. Uniform strains that split it led to no clearly lower state, but no run started from a Jahn–Teller distortion that alternates from ion to ion. So r²SCAN could have missed a gap that needs such a distortion, or an order of the orbitals or charges."]}, "run_times": {"this_property": ["r²SCAN single point (18 atoms, 75 k-points, spin-polarised, light settings): 14 s on 4 vCPUs (AMD EPYC).", "r²SCAN single point with exchange couplings (18 atoms, 405 k-points, spin-polarised): 7.5 min on 8 vCPUs (Intel Xeon).", "UppASD, classical Heisenberg Monte Carlo temperature scan with the model's ground state and spin waves (2 spins and 430 couplings per cell, supercells of some thousands of spins): 3.6 min on 2 vCPUs (AMD EPYC).", "Together these used 68 vCPU-minutes."]}}